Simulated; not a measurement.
{"formula": "KMnGeF5", "space_group": "C2/c", "property": "magnetic ground state among collinear orders", "method": {"name": "r²SCAN+U (U = 1.7 eV on Mn)", "program": "dft", "known_error": "On oxides and halides with a U in our tests, it told rightly whether a magnet has a net moment or is an antiferromagnet in 158 of 184, missed measured ordered moments by 0.3 μB on average, and gave an order to 10 of 11 that really have none. Its competing phases and elements may have used any of our builds. Put on one zero, their energies agreed within 0.13 meV per atom in nine of ten, but about one magnetic run in fifty ended in another state."}, "notes": ["The moments are spins alone, and a site's is that within a sphere whose radius is about 0.4 of its atom's shortest bond.", "In our tests on five chlorides and bromides, the gap in r²SCAN with a U was up to 1.5 eV too narrow. We have tested no fluoride, whose gap may be several eV too narrow."], "caution": "Some of these results are doubtful; see the notes after them.", "values": {"magnetic_order": "antiferromagnetic", "kind_of_order_is_decided_in_this_method": true, "net_moment_μB_per_formula_unit": 0.0, "site_moments_μB": {"Mn": [4.26, -4.26]}, "list_of_orders": [{"order": "spins opposed in all of the Mn–Mn pairs at 4.27 Å, all at 6.15 Å and none at 6.18 Å", "energy_meV_per_magnetic_atom": -5.9}, {"order": "the ground state's order (spins opposed in all of the Mn–Mn pairs at 4.27 Å, none at 6.15 Å and all at 6.18 Å)", "energy_meV_per_magnetic_atom": -5.7}, {"order": "spins opposed in all of the Mn–Mn pairs at 4.27 Å, half at 6.15 Å and half at 6.18 Å", "energy_meV_per_magnetic_atom": -5.7}, {"order": "spins opposed in half of the Mn–Mn pairs at 4.27 Å, none at 6.15 Å and half at 6.18 Å", "energy_meV_per_magnetic_atom": -2.9}, {"order": "parallel spins", "energy_meV_per_magnetic_atom": 0}]}, "structure": {"cell": {"a": 7.903, "b": 9.429, "c": 7.989, "beta": 114.92}, "sites": [["K", "4e", 0, 0.069, 0.25], ["Mn", "4c", 0.25, 0.25, 0], ["Ge", "4e", 0, 0.4774, 0.25], ["F", "4e", 0, 0.7822, 0.25], ["F", "8f", 0.0672, 0.3288, 0.126], ["F", "8f", 0.2118, 0.0387, 0.0634]], "relaxed_in": "r²SCAN+U (U = 1.7 eV on Mn)", "starting_structure": "a calculated one from the Alexandria database"}, "ground_state": {"method": "r²SCAN+U", "program": "dft", "energy_above_hull_meV_per_atom": 182}, "notes_on_the_results": {"notes": ["By their coarse meshes of k-points, the list's energies can be several meV off.", "Spins are opposed in all of the Mn–Mn pairs at 4.27 Å and in none at 6.15 Å. The spins form alternating (001) layers, 3.6 Å apart. The pairs that F bridges at over 140° are Mn–F–Mn at 4.27 Å (164°), all opposed.", "This is the lowest state found from eight collinear starts. The list's distances and energies, per Mn, are from rougher runs with fewer k-points, on the structure relaxed from parallel spins. With the full k-points, and relaxed only where that promised a gain, this state lies 5.7 meV per Mn below parallel spins. Relaxing this order promised next to no gain, so its structure is the one to which the parallel start relaxed. The order that is lowest in the list has no final run to set against this one, so the pattern of the opposed spins is in doubt. The list leaves out further states, from −2.9 up."]}}